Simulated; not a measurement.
{"conductor": "Ir (fcc)", "space_group": "Fm-3m (225)", "shape": "a free-standing wire along [110]", "atoms_in_the_bare_cut's_repeat": "Ir69", "nominal_diameter_nm_at_r²SCAN's_lattice": 2.15, "series": ["The wires of Ir (fcc) along [110]"], "about": "The ballistic conductance counts the channels that are open along the current, with the atoms at rest. It's the most that this perfect periodic structure could pass, with ideal contacts, and isn't a resistivity: a real line conducts far less once it's longer than a mean free path, and roughness can scatter its surface's states most.", "method": "Plane-wave PAW DFT in VASP, in r²SCAN, PBEsol and RPBE, at 450 eV, with the datasets Ir, about 11 Å of vacuum and no dipole correction. The structure is r²SCAN's, and in PBEsol and RPBE it's scaled evenly to that method's own bulk volume, without being relaxed again. The self-consistent run, which gives the work function, has a Gaussian smearing of 0.06 eV, and k-points that span 60 Å or more. In its fixed potential we took the bands and their slopes at 72 k-points in r²SCAN, on a mesh that is 3 times as fine near the Fermi level. Our own script then continued each level linearly across its cell of that mesh, found the chemical potential at 300 K, and averaged the number of open channels over the electrons' energies. The bulk's values are calculated likewise, along the same direction. The nominal diameter and cross-section are those of a cylinder that holds the conductor's atoms at the bulk's mean volume for an atom. The excess energy is at 0 K, over as much of the bulk crystal as its atoms make. 1 fΩ m² is 10⁻¹⁵ Ω m², and one quantum is 77.5 µS.", "structure_found_by": "Of the round cuts of about this diameter through the crystal, we took the one that breaks the fewest bonds for its girth, by a count of bonds and not by DFT. It keeps r²SCAN's bulk lattice along its axis, in the shortest repeat. PBEsol relaxed all its atoms, both as cut and from a shaken start with no symmetry. The shaken one ended no lower, to within 17 meV, so r²SCAN then relaxed the other. Longer repeats and other packings weren't searched, so it needn't be the lowest form, and a real wire might reconstruct or break up. r²SCAN's relaxation has 0.1 eV of smearing, and k-points that span 40 Å or more. With those it also tried a start with parallel moments and one with mixed signs. No moment of 0.1 μB stayed that lowers the cell by 3 meV, so the final runs start with no spin.", "tests": "Our sums gave free electrons' exact conductance within 1% in one, two and three dimensions, but they can miscount at a node or a small gap, usually upwards, unless the mesh there is very fine. Several metals' bulk conductances are within about 1% of those that a second code, our DFT code, gave by another method, and CoSi's and CuAl2's within 3%. A finer mesh moved most tested bulks' by at most about 1%. In six wires, of Cu, Ru, Mo, NiAl, CoSi and NbAs, a cutoff of 600 eV, 5 Å more vacuum or denser k-points in the self-consistent run moved r²SCAN's conductance by at most 1.3%, its excess energy by 0.2% and its work function by 0.09 eV (2%). Two other settings matter more. ", "lab_check": "The conductance hasn't been checked against measurements. The work functions missed our check, on 24 clean faces of ten elements, in films of 1.5 nm or more, against Derry, Kern and Worth's recommended values (as arXiv:1902.07811 quotes them). On average r²SCAN's were 0.28 eV (5.9%) off, PBEsol's 0.20 eV (4.2%) and RPBE's 0.41 eV (8.7%), mostly too low, where our mark was 5%. Their changes between faces were 38 to 43% off, against a mark of 35%, though about 89% had the right sign.", "results": {"r²SCAN": {"ballistic_conductance_along": {"[110]": {"in_quanta_of_2e2_over_h": 69.7, "per_area_of_the_cross_section_per_fOhm_m2": 1.49, "the_bulk's_per_fOhm_m2": 2.01, "over_the_bulk's": 0.743, "quanta_with_the_chemical_potential_shifted_by_eV": {"-0.2": 70.2, "-0.1": 73.4, "+0.1": 65.4, "+0.2": 66.8}, "conductivity_over_the_bulk's_if_all_states_had_one_lifetime": 0.468}}, "density_of_states_at_the_chemical_potential_per_eV_and_atom_of_the_conductor": 1.17, "the_bulk's_density_of_states": 0.876, "work_function_eV": 5.4, "excess_energy_eV_per_atom": 0.484, "excess_energy_per_nominal_surface_J_m2": 2.91}, "PBEsol": {"lengths_scaled_by": 0.9951, "ballistic_conductance_along": {"[110]": {"in_quanta_of_2e2_over_h": 69.6, "per_area_of_the_cross_section_per_fOhm_m2": 1.5, "the_bulk's_per_fOhm_m2": 2.04, "over_the_bulk's": 0.736, "quanta_with_the_chemical_potential_shifted_by_eV": {"-0.2": 69.6, "-0.1": 72.5, "+0.1": 66.7, "+0.2": 67.0}, "conductivity_over_the_bulk's_if_all_states_had_one_lifetime": 0.465}}, "density_of_states_at_the_chemical_potential_per_eV_and_atom_of_the_conductor": 1.2, "the_bulk's_density_of_states": 0.895, "work_function_eV": 5.48, "excess_energy_eV_per_atom": 0.51, "excess_energy_per_nominal_surface_J_m2": 3.1}, "RPBE": {"lengths_scaled_by": 1.0091, "ballistic_conductance_along": {"[110]": {"in_quanta_of_2e2_over_h": 70.3, "per_area_of_the_cross_section_per_fOhm_m2": 1.48, "the_bulk's_per_fOhm_m2": 1.99, "over_the_bulk's": 0.741, "quanta_with_the_chemical_potential_shifted_by_eV": {"-0.2": 69.3, "-0.1": 72.7, "+0.1": 67.0, "+0.2": 67.8}, "conductivity_over_the_bulk's_if_all_states_had_one_lifetime": 0.465}}, "density_of_states_at_the_chemical_potential_per_eV_and_atom_of_the_conductor": 1.3, "the_bulk's_density_of_states": 0.967, "work_function_eV": 5.21, "excess_energy_eV_per_atom": 0.41, "excess_energy_per_nominal_surface_J_m2": 2.42}}, "agreement_on_the_conductance_per_area": {"[110]": {"range_across_methods_as_percent_of_their_mean": 2, "it_is": "below the bulk's in every method"}}, "inside_the_wire": {"about": "In r²SCAN. The shares of the conductance along [110] weigh each state by its projections on the atoms' spheres, which favour d orbitals.", "a_bond_joins_atoms_of_the_ideal_cut_within_A": 3.27, "percent_of_the_bulk's_bonds_lost": 11, "mean_change_in_a_bond's_length_percent": -0.8, "widest_distance_across_between_nuclei_A": 21.4, "percent_of_atoms_that_lost_a_bond": 38, "percent_of_the_conductance_on_those": 45}, "structure_in_r²SCAN": {"repeat_A": [[2.724, 0.0, 0.0]], "currents'_directions": {"[110]": [1.0, 0.0, 0.0]}, "atoms_A": [["Ir", 0.0, 8.2, 14.203], ["Ir", 1.362, 8.973, 16.427], ["Ir", 1.362, 7.427, 11.979], ["Ir", 1.362, 10.555, 14.191], ["Ir", 1.362, 5.845, 14.215], ["Ir", 0.0, 6.635, 16.416], ["Ir", 0.0, 9.765, 11.99], ["Ir", 0.0, 11.319, 16.409], ["Ir", 0.0, 5.081, 11.997], ["Ir", 1.362, 7.415, 18.647], ["Ir", 1.362, 8.985, 9.758], ["Ir", 1.362, 12.129, 11.982], ["Ir", 1.362, 4.271, 16.424], ["Ir", 0.0, 9.762, 18.639], ["Ir", 0.0, 6.638, 9.767], ["Ir", 0.0, 12.903, 14.197], ["Ir", 0.0, 3.497, 14.209], ["Ir", 0.0, 5.058, 18.646], ["Ir", 0.0, 11.342, 9.759], ["Ir", 1.362, 12.106, 18.634], ["Ir", 1.362, 13.68, 16.408], ["Ir", 1.362, 2.72, 11.997], ["Ir", 1.362, 4.294, 9.772], ["Ir", 0.0, 8.198, 20.869], ["Ir", 0.0, 8.202, 7.537], ["Ir", 0.0, 14.484, 11.98], ["Ir", 0.0, 1.916, 16.426], ["Ir", 1.362, 10.544, 20.836], ["Ir", 1.362, 5.855, 20.836], ["Ir", 1.362, 10.545, 7.57], ["Ir", 1.362, 5.856, 7.569], ["Ir", 1.362, 13.672, 9.781], ["Ir", 1.362, 2.728, 18.625], ["Ir", 1.362, 15.235, 14.202], ["Ir", 1.362, 1.165, 14.204], ["Ir", 0.0, 14.458, 18.628], ["Ir", 0.0, 1.942, 9.778], ["Ir", 0.0, 12.911, 20.834], ["Ir", 0.0, 16.023, 16.434], ["Ir", 0.0, 3.513, 20.831], ["Ir", 0.0, 12.887, 7.575], ["Ir", 0.0, 0.377, 11.971], ["Ir", 0.0, 3.489, 7.571], ["Ir", 1.362, 8.984, 23.029], ["Ir", 1.362, 7.416, 5.377], ["Ir", 1.362, 16.783, 12.0], ["Ir", 1.362, -0.383, 16.405], ["Ir", 0.0, 6.619, 23.03], ["Ir", 0.0, 9.781, 5.376], ["Ir", 0.0, 15.995, 9.77], ["Ir", 0.0, 0.405, 18.636], ["Ir", 0.0, 11.303, 23.034], ["Ir", 0.0, 5.097, 5.372], ["Ir", 0.0, 17.56, 14.185], ["Ir", 0.0, -1.16, 14.221], ["Ir", 1.362, 4.306, 23.027], ["Ir", 1.362, 12.094, 5.379], ["Ir", 1.362, 15.221, 7.59], ["Ir", 1.362, 15.185, 20.781], ["Ir", 1.362, 16.731, 18.596], ["Ir", 1.362, 1.179, 20.815], ["Ir", 1.362, -0.331, 9.81], ["Ir", 1.362, 1.215, 7.624], ["Ir", 1.362, 13.559, 22.975], ["Ir", 1.362, 2.841, 5.431], ["Ir", 1.362, 18.257, 16.332], ["Ir", 1.362, -1.857, 12.074], ["Ir", 0.0, 2.025, 22.935], ["Ir", 0.0, 14.375, 5.471]]}, "run_times": ["r²SCAN relaxation of a bulk crystal, in VASP, 2 runs (1 atoms): 13 to 29 s each on 16 vCPUs (AMD EPYC).", "r²SCAN bands of a bulk crystal, in VASP (1 atoms): 200 s on 16 vCPUs (AMD EPYC).", "PBEsol relaxation of a bulk crystal, in VASP, 2 runs (1 atoms): 6 to 26 s each on 16 vCPUs (AMD EPYC).", "PBEsol bands of a bulk crystal, in VASP (1 atoms): 95 s on 16 vCPUs (AMD EPYC).", "RPBE relaxation of a bulk crystal, in VASP, 2 runs (1 atoms): 7 to 15 s each on 16 vCPUs (AMD EPYC).", "RPBE bands of a bulk crystal, in VASP (1 atoms): 379 s on 16 vCPUs (AMD EPYC).", "PBEsol relaxation of a wire, in VASP, 2 runs (69 atoms): 8,079 to 10,103 s each on 32 vCPUs (AMD EPYC).", "r²SCAN relaxation of a wire, in VASP (69 atoms): 11,106 s on 32 vCPUs (AMD EPYC).", "r²SCAN single point of a wire, in VASP, 2 runs (69 atoms): 20,096 to 39,564 s each on 32 vCPUs (AMD EPYC, Intel Xeon).", "r²SCAN bands of a wire, in VASP (69 atoms): 18,198 s on 32 vCPUs (AMD EPYC).", "r²SCAN single point of a bulk crystal, in VASP (1 atoms): 60 s on 16 vCPUs (AMD EPYC).", "PBEsol bands of a wire, in VASP (69 atoms): 9,508 s on 32 vCPUs (AMD EPYC).", "PBEsol single point of a bulk crystal, in VASP (1 atoms): 30 s on 16 vCPUs (AMD EPYC).", "RPBE bands of a wire, in VASP (69 atoms): 20,468 s on 32 vCPUs (AMD EPYC).", "RPBE single point of a bulk crystal, in VASP (1 atoms): 32 s on 16 vCPUs (AMD EPYC)."]}